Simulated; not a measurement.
{"formula": "Cu8Fe2O5(PO4)4", "space_group": "C2", "property": "piezoelectric response", "method": {"name": "r²SCAN+U (U = 2.5 eV on Fe), from the Berry phases and stresses of strained cells, the Born charges and the vibrations at Γ, at 0 K, with those charges from Berry phases, and with the electronic permittivity in HSE06, in its magnetic order", "program": "dft", "known_error": "In our tests of r²SCAN on three crystals like wurtzite, d₃₃ was 2 to 20% from the measured one, and a soft crystal's coefficients, or those whose electrons' and atoms' parts largely cancel, can be much further off; none of those tests was on a magnet."}, "notes": ["Perturbation theory here doesn't take r²SCAN with spin, so the electronic permittivity, on which k² and g rest in part, is HSE06's. In our tests HSE06's electronic permittivity was 5% below the measured one in MnO, and 7 to 25% below PBEsol+U's in four oxides.", "The coefficients are the independent ones of one domain, in Voigt's notation, with x along a and y in the plane of a and b. e is for a held strain, and d for a free crystal. Both change sign in the inverted crystal.", "The remaining notes are on the crystal's structure and ground state.", "r²SCAN binds monovalent Cu in oxides too weakly against divalent Cu and the metal, by about 0.1 eV for each Cu atom in our test against measurement. So it makes Cu₂O unstable against CuO and Cu, though the real one is stable.", "r²SCAN+U can choose the wrong magnetic order, or give one to a crystal that really has none."], "caution": "The crystal's structure or ground state is in some doubt; see the notes after the results.", "structure": {"cell": {"a": 15.93, "b": 5.977, "c": 9.55, "beta": 114.24}, "sites": [["Cu", "4c", 0.0309, 0, 0.8191], ["Cu", "4c", 0.1104, 0.2522, 0.4439], ["Cu", "4c", 0.1202, 0.7626, 0.4492], ["Cu", "4c", 0.127, 0.9886, 0.1303], ["Fe", "4c", 0.2466, 0.2615, 0.0002], ["P", "4c", 0.0832, 0.5185, 0.7083], ["P", "4c", 0.2287, 0.5168, 0.2775], ["O", "2a", 0, 0.0693, 0], ["O", "4c", 0.025, 0.3094, 0.6883], ["O", "4c", 0.0299, 0.7372, 0.684], ["O", "4c", 0.0996, 0.0052, 0.3056], ["O", "4c", 0.1262, 0.51, 0.5873], ["O", "4c", 0.1566, 0.5164, 0.3438], ["O", "4c", 0.1595, 0.0069, 0.9494], ["O", "4c", 0.1604, 0.5159, 0.8758], ["O", "4c", 0.1715, 0.0154, 0.5977], ["O", "4c", 0.2155, 0.309, 0.177], ["O", "4c", 0.2176, 0.7302, 0.18]], "relaxed_in": "r²SCAN+U (U = 2.5 eV on Fe)", "starting_structure": "a calculated one from the Materials Project"}, "values": {"largest_longitudinal_e_C_per_m2": 0.19, "largest_longitudinal_d_pC_per_N": 1.5, "largest_shear_d_pC_per_N": 2.8, "size_of_hydrostatic_d_pC_per_N": 1.0, "largest_longitudinal_g_mV_m_per_N": 14.0, "largest_thickness_coupling_k2_percent": 0.2, "largest_shear_thickness_coupling_k2_percent": 0.3, "largest_clamped_film_e31f_C_per_m2": 0.18, "largest_harvesting_figure_GPa": 0.29, "e_C_per_m2": {"e14": -0.15, "e16": -0.06, "e21": -0.08, "e22": -0.15, "e23": -0.01, "e25": -0.07, "e34": -0.06, "e36": 0.02}, "d_pC_per_N": {"d14": -2.8, "d16": -1.5, "d21": -0.5, "d22": -0.9, "d23": 0.5, "d25": -1.4, "d34": -1.1, "d36": 0.2}, "elastic_constants_GPa": {"C11": 132, "C12": 67.4, "C13": 77.1, "C22": 179, "C23": 83.6, "C33": 218, "C44": 57.5, "C55": 60.0, "C66": 49.4, "C15": -16.9, "C25": -9.9, "C35": -8.6, "C46": -3.7}}, "ground_state": {"method": "r²SCAN+U", "program": "dft", "energy_above_hull_meV_per_atom": 24, "magnetic_order": "antiferromagnetic"}, "notes_on_the_results": {"notes": ["The longitudinal e is largest in size along (x, y, z) = (0.50, 0.75, 0.43), at −0.19 C/m². Of that, −0.02 comes from the electrons with the atoms held, and −0.17 from the atoms' shifts.", "A plate's most nearly longitudinal thickness vibration has a coupling k² of up to 0.2%, with the plate's normal along (x, y, z) = (0.55, 0.71, 0.43). Along it, the static permittivity with the cell held is 12.3, and the stiffness against stretching is 163 GPa. A shear thickness vibration's k² is up to 0.3%, with the normal along (x, y, z) = (0.65, 0.00, 0.76). Its motion is along (x, y, z) = (0.00, 1.00, 0.00), with an e of 0.13 C/m² in size and a stiffness at zero field of 50.4 GPa. The static permittivity along that normal is 11.7.", "In a film that its substrate holds in the plane, the transverse coefficient e₃₁,f, which is the charge on its faces for a stretch in the plane, is up to 0.18 C/m² in size, with the film's normal along (x, y, z) = (0.80, 0.44, 0.41). With that normal, e₃₁,f is +0.18 C/m² for a stretch along (x, y, z) = (−0.05, −0.63, 0.77), against −0.01 for one across that. Of the +0.18, +0.02 comes from the electrons with the atoms held, and +0.16 from the atoms' shifts. The harvesting figure e₃₁,f²/ε is up to 0.29 GPa, with the normal along (x, y, z) = (0.73, 0.49, 0.48), where the film's relative permittivity is 12.8.", "In size, the largest longitudinal d is 1.5 pC/N, along (x, y, z) = (0.60, 0.68, 0.43). The largest voltage coefficient g of a plate with electrodes on its faces, which is d over the free crystal's permittivity, both along its normal, is 14.0 mV m/N, along (x, y, z) = (0.54, 0.69, 0.48). The largest shear coefficient of any cut is 2.8 pC/N in size, with the field along (x, y, z) = (−1.00, 0.00, 0.07), and the shear in the plane normal to the field. The hydrostatic coefficient, which is the polarisation that an equal pressure on all sides gives, is 1.0 pC/N in size. For a field along the polar axis, in whichever sense gives the larger result, the least of the three principal strain coefficients is −0.8 pC/N. That is no further from zero than its error of 0.8 pC/N, so its sign isn't settled.", "For comparison, the crystal was relaxed again and calculated wholly in PBEsol, with a U of 7 eV on Cu and 3.5 eV on Fe. Its volume there is 0.4% larger. Its gap on the k-mesh is then 1.16 eV. That gives a largest longitudinal e of 0.08 C/m² and d of 0.8 pC/N. That relaxation, and any run in PBEsol with phonons or Berry phases, count in this record's times, but not in its values.", "The remaining notes are on the crystal's structure and ground state.", "The crystal's relaxation began in space group C2/m with 35 atoms in the primitive cell, and didn't keep that symmetry.", "The crystal has moments on Cu, which has no U, and in our tests on such compounds the gap in r²SCAN+U was typically a third of HSE06's."]}, "run_times": {"this_property": ["r²SCAN+U finite-difference Γ-point phonons with their ground state (70 atoms, 36 k-points, spin-polarised): 3.1 h on 16 vCPUs (Intel Xeon).", "r²SCAN+U single point with Berry-phase polarisation, 115 runs (70 atoms, spin-polarised): from 72 s to 12 min (both of those: 84 k-points) on 16 vCPUs, summing to 9.6 h.", "HSE06 single point (70 atoms, 12 k-points, spin-polarised): 7.0 min on 16 vCPUs (Intel Xeon).", "HSE06 DFPT permittivity and Born charges with their ground state (70 atoms, 12 k-points, further k-points of its own for the field's response, spin-polarised): 31 min on 32 vCPUs (AMD EPYC).", "PBEsol+U single point, 3 runs (70 atoms, spin-polarised): from 17 s to 1.7 min (both of those: 12 k-points) on 16 vCPUs, summing to 2.7 min.", "PBEsol+U search for the lowest filling of the orbitals (70 atoms, 4 k-points, spin-polarised, light settings): 3.8 min on 4 vCPUs (Intel Xeon).", "PBEsol+U relaxation (70 atoms, 12 k-points, spin-polarised, 7 steps): 47 s on 16 vCPUs (AMD EPYC).", "PBEsol+U single point with band energies, 2 runs (70 atoms, 48 k-points, spin-polarised): 1.9 min (bands at 47 k-points) and 3.0 min (bands at 17 k-points) on 16 vCPUs.", "PBEsol+U DFPT Γ-point phonons, permittivity and Born charges with their ground state (70 atoms, 36 k-points, further k-points of its own for the field's response, spin-polarised): 71 min on 16 vCPUs (AMD EPYC).", "PBEsol+U single point with Berry-phase polarisation, 9 runs (70 atoms, 72 k-points, spin-polarised): 1.9 to 7.0 min each on 16 vCPUs, summing to 40 min.", "Together these used 254 vCPU-hours."]}}